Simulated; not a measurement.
{"formula": "Zr6Co2Rh", "space_group": "Immm", "property": "electric field gradients and quadrupole couplings", "method": {"name": "r²SCAN", "program": "dft", "known_error": "In our tests on 74 crystals, 83 quadrupole couplings of various elements lay typically 10% from the measured ones, and within 25% four times in five, though small ones can be far off."}, "notes": ["The gradients are for atoms at rest. Vzz is the tensor's principal value of largest size. A coupling is the size of eQVzz/h, for the isotope's tabulated quadrupole moment Q (Stone, IAEA, INDC(NDS)-0833, 2021). A site's number counts its element's sites in the structure's order.", "The remaining notes are on the crystal's structure and ground state.", "r²SCAN puts the magnetic metals Cr, Fe and Co too low in energy beside many of their compounds, so one that has been made can seem unstable, most of all where that element is among its competing phases."], "caution": "Some of these results are doubtful; see the notes after them.", "values": {"sites": {"Zr1": {"Vzz_1e21_V_per_m2": -7.49, "asymmetry": 0.99, "isotope": "91Zr", "quadrupole_coupling_size_MHz": 31.9, "highest_NQR_line_MHz": 8.46}, "Zr2": {"Vzz_1e21_V_per_m2": -2.14, "asymmetry": 0.25, "isotope": "91Zr", "quadrupole_coupling_size_MHz": 9.1, "highest_NQR_line_MHz": 2.7}, "Zr3": {"Vzz_1e21_V_per_m2": -8.78, "asymmetry": 0.18, "isotope": "91Zr", "quadrupole_coupling_size_MHz": 37.4, "highest_NQR_line_MHz": 11.1}, "Co1": {"Vzz_1e21_V_per_m2": -5.61, "asymmetry": 0.78, "Vzz_axis": "along a", "isotope": "59Co", "quadrupole_coupling_size_MHz": 57.0, "highest_NQR_line_MHz": 11.4}, "Co2": {"Vzz_1e21_V_per_m2": 4.82, "asymmetry": 0.78, "Vzz_axis": "along a", "isotope": "59Co", "quadrupole_coupling_size_MHz": 48.9, "highest_NQR_line_MHz": 9.8}, "Rh1": {"Vzz_1e21_V_per_m2": -6.41, "asymmetry": 0.98}, "Rh2": {"Vzz_1e21_V_per_m2": 9.14, "asymmetry": 0.72}}}, "structure": {"cell": {"a": 8.322, "b": 8.772, "c": 9.397}, "sites": [["Zr", "8l", 0, 0.2982, 0.2181], ["Zr", "8m", 0.2101, 0, 0.1706], ["Zr", "8n", 0.3047, 0.3161, 0], ["Co", "4g", 0, 0.1475, 0], ["Co", "4i", 0, 0, 0.363], ["Rh", "2b", 0, 0.5, 0.5], ["Rh", "2d", 0.5, 0, 0.5]], "relaxed_in": "r²SCAN", "starting_structure": "a calculated one from the Alexandria database"}, "ground_state": {"method": "r²SCAN", "program": "dft", "energy_above_hull_meV_per_atom": 48, "magnetic_order": "none"}, "notes_on_the_results": {"notes": ["By Löwdin's projections, Co1's d orbitals hold 7.92 electrons, and dxy + dx²−y² − (dxz + dyz)/2 − dz² is +0.01, with z along the axis of Vzz; Co2's d orbitals hold 7.90 electrons, and dxy + dx²−y² − (dxz + dyz)/2 − dz² is 0.00, with z along the axis of Vzz. These counts move charge from anions to cations, so they compare only between sites with like neighbours, and to about 0.03 electron. A positive imbalance makes Vzz more positive, but uneven p orbitals, which aren't counted, often outweigh it.", "At Zr1, Zr2, Zr3, Rh1 and Rh2, a coarser mesh of k-points may change the gradient by up to a quarter, or by 0.04 × 10²¹ V/m² where it is small.", "Where the asymmetry is near 1, Vzz's sign and axis say little."]}, "run_times": {"this_property": ["r²SCAN single point with electric field gradients, 2 runs (18 atoms): 20 s (256 k-points) and 32 s (576 k-points) on 16 vCPUs (AMD EPYC).", "r²SCAN single point (18 atoms, 256 k-points): 25 s on 16 vCPUs (AMD EPYC).", "Together these used 21 vCPU-minutes."]}}